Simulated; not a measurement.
{"material": "amorphous Hf₆₀Y₄₀ oxynitride with 42% N", "family": "amorphous high-κ oxides", "design": {"base": "Hf", "second": "Y", "second_percent": 40, "third": null, "third_percent": 0, "fourth": null, "fourth_percent": 0, "nitrogen": 42}, "nominal_atomic_percent": {"Hf": 24.12, "N": 25.12, "O": 34.68, "Y": 16.08}, "method": "One cell of this glass, which learned potentials quenched from the melt and DFT then relaxed. One cell's values scatter about the glass's. Springs kept the hot anions from pairing. So fast a quench leaves more disorder than a real glass has, and the composition may really crystallise or unmix. VASP then calculated the cells in r²SCAN+rVV10 at one k-point, without spin. A cell counts as relaxed if no force is over 0.15 eV/Å. A learned potential proposes how the ions follow a strain or a field, and directions in which it slides are pinned. That can leave one cell's modulus a fifth too high. The moduli are Voigt's averages, an upper bound. Neighbours are counted within 1.32 times the cation's usual distance to its three nearest anions, and their means are over the cations. The mean bond length averages each kind of bond's median. The formation energy is from the elements' crystals and molecules, whose runs had their own cutoff and k-meshes, with no correction. The electrons' responses are plain r²SCAN's. The spectrum is of independent electrons on a finer mesh, with the empty bands raised by HSE06's shift. Tauc's line is fitted where α is 30,000 to 200,000 per cm, and no gap is given where it ends well below the cells' lowest transitions. The index is at 633 nm, from ε∞ in a finite field, with that spectrum's dispersion.", "check_against_measurements": {"summary": "Against measurements on dense films and bulk glasses of oxides and oxynitrides, this method's mean error, and its root-mean-square error in a change, were: density 1% low and 5% (45 cases); Young's modulus 18% low and 21% (29 cases); index 1% high and 3% (34 cases); dielectric constant κ 3% low and 37% (76 cases); Tauc gap 13% low and 23% (31 cases, and 1 with no value). Over amorphous materials of all sorts, they were 1% high and 2% for 50 bond lengths, and 1% high and 13% for 53 coordination numbers. No formation energy or thermal conductivity was compared.", "properties": {"density": {"bar": "met", "least_change_taken_as_resolved": "12%"}, "Young's modulus": {"bar": "missed, with an error in a change of 21% (23% among films), against a bar of 11% and 64% for predicting no change", "least_change_taken_as_resolved": "26%"}, "refractive index": {"bar": "missed, with an error in a change of 4.1% among films, against a bar of 3.5% and 19% for predicting no change", "least_change_taken_as_resolved": "7%"}, "dielectric constant κ": {"bar": "missed, with an error in a change of 37% (45% among films), against a bar of 15% and 90% for predicting no change", "least_change_taken_as_resolved": "57%"}, "Tauc gap": {"bar": "missed, with an error in a change of 23%, against a bar of 9% and 39% for predicting no change", "least_change_taken_as_resolved": "26%"}, "mean bond length": {"bar": "missed, with an error in a change of 2.7% among films, against a bar of 2% and 22% for predicting no change", "least_change_taken_as_resolved": "4%"}, "mean coordination number": {"bar": "missed, with an error in a change of 13% (15% among films), against a bar of 10% and 69% for predicting no change", "least_change_taken_as_resolved": "17%"}}}, "atoms_in_the_cell": {"Hf": 23, "N": 24, "O": 34, "Y": 16}, "density_g_per_cm3": 7.772, "youngs_modulus_gpa": 137.442, "mean_coordination": 5.795, "mean_bond_length_angstrom": 2.212, "formation_energy_ev_per_atom": -2.874, "static_dielectric_constant": 20.955, "refractive_index": 2.31, "tauc_gap_ev": 3.478, "bulk_modulus_gpa": 108.093, "shear_modulus_gpa": 53.351, "electronic_dielectric_constant": 5.043, "hse06_gap_between_levels_at_gamma_ev": 3.373, "failures": [], "structure_from_the_learned_potential": {"cubic_cell_side_angstrom": 11.129, "positions_angstrom": {"Hf": [[4.739, 0.011, 7.01], [8.53, 7.838, 9.267], [8.813, 4.187, 9.842], [10.425, 10.28, 9.818], [1.54, 7.107, 2.813], [2.714, 3.182, 7.569], [0.403, 9.744, 4.025], [3.777, 6.279, 0.514], [9.52, 9.448, 1.494], [0.92, 0.572, 7.003], [9.261, 7.005, 4.018], [4.878, 0.641, 0.805], [9.025, 5.422, 6.732], [5.516, 8.552, 9.351], [5.156, 6.545, 3.393], [7.893, 6.325, 0.999], [0.82, 5.572, 9.757], [5.669, 3.726, 1.474], [5.016, 4.254, 5.559], [0.922, 0.332, 1.294], [2.807, 2.946, 0.096], [9.197, 9.943, 6.766], [8.393, 1.192, 1.744]], "N": [[9.493, 0.162, 0.179], [5.605, 4.391, 3.489], [3.0, 0.864, 7.677], [10.479, 11.003, 2.645], [8.627, 9.917, 8.78], [8.843, 2.255, 9.251], [6.618, 1.815, 0.86], [9.451, 3.696, 5.631], [4.316, 7.004, 9.855], [1.481, 7.034, 8.585], [6.76, 7.241, 8.344], [1.736, 8.258, 4.549], [5.434, 10.284, 10.601], [9.749, 0.672, 6.413], [4.489, 9.158, 7.672], [3.514, 7.346, 2.377], [0.844, 2.587, 7.051], [7.832, 6.267, 5.173], [5.891, 6.36, 1.461], [5.773, 8.427, 3.88], [3.171, 1.053, 10.856], [1.99, 3.821, 9.477], [4.505, 0.084, 5.003], [4.37, 4.365, 0.066]], "O": [[4.012, 2.395, 1.96], [1.01, 5.349, 3.363], [0.126, 9.716, 7.488], [7.236, 8.07, 10.941], [4.927, 10.567, 2.351], [0.663, 0.525, 9.112], [9.396, 2.804, 2.429], [2.139, 10.779, 2.71], [6.641, 3.259, 5.8], [3.5, 2.989, 5.518], [4.58, 4.499, 7.708], [1.102, 10.06, 11.062], [4.725, 6.311, 5.548], [10.572, 4.135, 10.911], [7.715, 4.558, 8.123], [10.396, 4.841, 8.45], [8.343, 7.92, 2.296], [2.198, 5.055, 6.665], [9.503, 7.438, 7.514], [7.241, 4.48, 0.066], [7.904, 1.403, 3.823], [9.088, 5.481, 2.566], [7.346, 9.812, 5.95], [9.94, 8.875, 4.995], [6.395, 0.926, 7.823], [9.015, 6.222, 10.43], [1.687, 5.954, 0.577], [9.976, 8.587, 10.818], [7.724, 10.377, 2.118], [1.144, 0.224, 5.03], [11.013, 8.276, 2.469], [0.894, 2.695, 3.761], [1.05, 2.34, 0.953], [10.58, 6.197, 5.411]], "Y": [[10.222, 1.576, 4.401], [5.846, 5.228, 9.306], [6.142, 8.881, 1.535], [7.9, 3.854, 4.017], [0.458, 7.683, 6.737], [2.952, 1.578, 3.951], [8.123, 2.255, 7.084], [6.573, 10.787, 4.156], [3.423, 6.632, 7.638], [6.368, 7.848, 6.114], [3.668, 9.407, 3.865], [11.084, 4.027, 1.945], [0.015, 2.569, 9.247], [2.737, 10.551, 9.519], [7.409, 0.506, 9.756], [0.665, 4.272, 5.37]]}}, "structure_relaxed_by_dft": {"cubic_cell_side_angstrom": 11.104, "positions_angstrom": {"Hf": [[4.768, 11.086, 6.951], [8.543, 7.805, 9.279], [8.771, 4.151, 9.852], [10.539, 10.185, 9.74], [1.499, 7.094, 2.781], [2.753, 3.119, 7.555], [0.378, 9.74, 3.982], [3.731, 6.302, 0.498], [9.431, 9.38, 1.469], [0.956, 0.537, 7.008], [9.243, 6.992, 4.036], [4.935, 0.716, 0.795], [8.987, 5.396, 6.748], [5.501, 8.54, 9.302], [5.108, 6.541, 3.396], [7.882, 6.334, 1.025], [0.754, 5.574, 9.741], [5.67, 3.769, 1.471], [4.969, 4.22, 5.532], [0.688, 0.351, 1.271], [2.828, 3.008, 0.043], [9.131, 9.913, 6.769], [8.439, 1.178, 1.779]], "N": [[9.699, 0.168, 0.215], [5.572, 4.384, 3.484], [3.01, 0.828, 7.581], [10.278, 10.953, 2.717], [8.638, 9.879, 8.821], [8.823, 2.221, 9.253], [6.671, 1.844, 0.869], [9.415, 3.66, 5.646], [4.31, 6.999, 9.816], [1.442, 6.994, 8.535], [6.771, 7.207, 8.358], [1.684, 8.222, 4.534], [5.383, 10.225, 10.598], [9.708, 0.66, 6.46], [4.517, 9.103, 7.59], [3.484, 7.36, 2.36], [0.865, 2.556, 7.014], [7.812, 6.248, 5.184], [5.862, 6.348, 1.457], [5.74, 8.419, 3.869], [3.514, 1.322, 10.523], [1.959, 3.882, 9.417], [4.495, 0.074, 4.962], [4.371, 4.421, 0.063]], "O": [[4.01, 2.396, 1.912], [0.999, 5.34, 3.363], [0.096, 9.706, 7.569], [7.312, 8.091, 10.977], [4.83, 10.566, 2.322], [0.734, 0.565, 9.114], [9.394, 2.808, 2.46], [1.962, 10.721, 2.687], [6.602, 3.238, 5.793], [3.483, 2.921, 5.479], [4.573, 4.433, 7.705], [1.231, 10.111, 11.03], [4.72, 6.288, 5.537], [10.547, 4.076, 10.89], [7.682, 4.521, 8.135], [10.333, 4.821, 8.431], [8.283, 7.902, 2.362], [2.274, 4.986, 6.585], [9.473, 7.428, 7.508], [7.231, 4.485, 0.09], [7.899, 1.376, 3.82], [9.068, 5.472, 2.582], [7.271, 9.834, 5.964], [9.916, 8.846, 5.038], [6.382, 0.891, 7.856], [9.048, 6.191, 10.446], [1.645, 5.938, 0.597], [10.044, 8.547, 10.802], [7.633, 10.361, 1.985], [1.099, 0.215, 5.027], [10.935, 8.259, 2.461], [0.891, 2.673, 3.728], [1.112, 2.284, 0.932], [10.546, 6.153, 5.436]], "Y": [[10.184, 1.578, 4.472], [5.812, 5.209, 9.301], [6.037, 8.859, 1.493], [7.881, 3.844, 4.025], [0.439, 7.691, 6.694], [2.895, 1.565, 3.881], [8.07, 2.242, 7.091], [6.54, 10.739, 4.095], [3.387, 6.573, 7.613], [6.326, 7.836, 6.106], [3.617, 9.392, 3.846], [11.083, 4.006, 1.938], [11.101, 2.569, 9.186], [2.868, 10.657, 9.547], [7.444, 0.481, 9.761], [0.681, 4.251, 5.366]]}}, "run_times": ["melt and quench on the learned potential PET-MAD-S 1.6 (with VASP's single points, to correct its pressure), 6 runs (97 to 102 atoms): 9,296 to 11,703 s each on 4 vCPUs (AMD EPYC).", "r²SCAN+rVV10 relaxation in VASP, 6 runs (97 to 102 atoms): 612 to 9,118 s each on 16 vCPUs (AMD EPYC).", "r²SCAN response to a field in VASP, 4 runs (97 to 102 atoms): 1,287 to 2,889 s each on 16 vCPUs (AMD EPYC, Intel Xeon).", "r²SCAN+rVV10 force constants in VASP, 4 runs (97 to 102 atoms): 733 to 1,263 s each on 16 vCPUs (AMD EPYC).", "r²SCAN+rVV10 elastic constants in VASP, 6 runs (97 to 102 atoms): 1,063 to 1,943 s each on 16 vCPUs (AMD EPYC, Intel Xeon).", "HSE06 levels in VASP, 4 runs (97 to 102 atoms): 367 to 449 s each on 16 vCPUs (AMD EPYC, Intel Xeon).", "r²SCAN optical spectrum in VASP, 4 runs (97 to 102 atoms): 731 to 2,289 s each on 16 vCPUs (AMD EPYC, Intel Xeon)."]}